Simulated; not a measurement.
{"formula": "Y3HfSb5", "space_group": "P6_3/mcm", "property": "Mössbauer parameters", "of": {"nucleus": "121Sb"}, "method": {"name": "r²SCAN+rVV10", "program": "dft", "known_error": "In our tests its isomer shifts missed 16 measured ones by 0.5 mm/s on average, and its quadrupole couplings missed 83 measured ones of various elements, three of them Sb's, by 10% in the median."}, "notes": ["The parameters are for atoms at rest. Velocities are for the γ ray of 37.13 keV. The coupling is eQVzz, for the ground level's tabulated quadrupole moment Q of −543 mb (Stone, IAEA, INDC(NDS)-0833, 2021). A site's number counts its element's sites in the structure's order.", "The isomer shift is against InSb, from the density at the nucleus by a straight line that is fitted to the measured shifts of 16 sites. In our tests that line put InSb itself at +0.47 mm/s, and not at zero. How well it ranks similar crystals hasn't been tested.", "Spin–orbit coupling is left out, which can move the gradients at and beside Hf and Sb. In our tests it moved some heavy elements' by next to nothing, and Bi's in Bi₂Se₃ by over half."], "structure": {"cell": {"a": 9.292, "c": 6.188}, "sites": [["Y", "6g", 0.3819, 0, 0.25], ["Hf", "2b", 0, 0, 0], ["Sb", "4d", "1/3", "2/3", 0], ["Sb", "6g", 0.7337, 0, 0.25]], "relaxed_in": "r²SCAN+rVV10", "starting_structure": "a guess, made by putting other elements into another crystal's structure, and relaxing or resizing it with learned potentials"}, "values": {"sites": {"Sb1": {"isomer_shift_mm_per_s": -0.32, "quadrupole_coupling_mm_per_s": -12.85, "Vzz_1e21_V_per_m2": 29.3, "asymmetry": 0, "Vzz_axis": "along c (towards a neighbouring Sb)"}, "Sb2": {"isomer_shift_mm_per_s": 0.75, "quadrupole_coupling_mm_per_s": -2.23, "Vzz_1e21_V_per_m2": 5.08, "asymmetry": 0.46, "Vzz_axis": "along c"}}, "mean_isomer_shift_mm_per_s": 0.32}, "ground_state": {"method": "r²SCAN+rVV10", "program": "dft", "energy_above_hull_meV_per_atom": 86, "magnetic_order": "none"}, "notes_on_the_results": {"notes": ["By Löwdin's projections, Sb1's valence shell holds 1.63 s and 3.62 p electrons, of which the p orbital along the axis of Vzz holds 0.99 electrons, and the two across it 1.31 each on average; Sb2's valence shell holds 1.55 s and 3.73 p electrons, of which the p orbital along the axis of Vzz holds 1.22 electrons, and the two across it 1.25 each on average. These counts move charge from anions to cations, so they compare only between sites with like neighbours, and to about 0.03 electron. In our tests such counts followed large changes of a gradient, but not always those of about 10%. In a few test crystals an s electron was worth about −19 mm/s of shift, and a p electron +1."]}, "run_times": {"this_property": ["r²SCAN+rVV10 single point with electric field gradients, 2 runs (18 atoms): 15 s (216 k-points) and 21 s (539 k-points) on 16 vCPUs (Intel Xeon).", "r²SCAN+rVV10 single point (18 atoms, 216 k-points): 34 s on 16 vCPUs (Intel Xeon).", "Together these used 19 vCPU-minutes."]}}